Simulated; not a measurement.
{"formula": "ZrHg", "space_group": "P4/mmm", "property": "orbital make-up of the electronic states", "method": {"name": "r²SCAN, with Löwdin's projections of the states", "program": "our DFT code", "known_error": "In our tests on 61 crystals, our DFT code and VASP agreed within 0.05 eV on a centre and 1 point on a share nine times in ten, but another choice of orbitals often changes a share by 10 to 60% of itself, and typically moves a centre by 0.1 eV, or by 0.3 for an early metal's d and 0.7 for a metal's p."}, "notes": ["Our DFT code projects the states on free atoms' orbitals, made orthogonal by Löwdin's method, and our own script averages over energy, so counts and shares are approximate.", "The values leave out spin–orbit coupling.", "The remaining notes are on the crystal's structure and ground state.", "r²SCAN can give a metal moments that are too large, or that the real one lacks, and can choose the wrong order."], "caution": "Some of these results are doubtful; see the notes after them.", "values": {"filled_shells": null, "shares_at_the_fermi_level_percent": null}, "structure": {"cell": {"a": 3.18, "c": 4.223}, "sites": [["Zr", "1a", 0, 0, 0], ["Hg", "1d", 0.5, 0.5, 0.5]], "relaxed_in": "r²SCAN", "starting_structure": "a measured one from the Crystallography Open Database"}, "ground_state": {"method": "r²SCAN", "program": "our DFT code", "energy_above_hull_meV_per_atom": 0, "magnetic_order": "antiferromagnetic", "kind_of_order_is_decided_in_this_method": false}, "notes_on_the_results": {"notes": ["A run for this analysis departs from the ground state's: a moment differs by 0.50 μB. So one of the two isn't converged, or they are in different states. For that reason its figures, which follow, don't count as the crystal's values. Filled states per atom, of the shells that this analysis covers, with their centre, and in brackets their mean energies around the 10% and the 90% mark: Zr 4d, 3.4 electrons at −1.46 eV (−5.89 to −0.19); Hg 5d, 9.8 electrons at −7.70 eV (−8.26 to −7.04). Energies are from the Fermi level, and states are counted down to −17 eV. A shell may have gaps between its marks, and a little weight in a distant band can pull either one far out.", "A run for this analysis departs from the ground state's: a moment differs by 0.50 μB. So one of the two isn't converged, or they are in different states. For that reason its figures, which follow, don't count as the crystal's values. States at the Fermi level, per eV and per atom of each element: Zr 4d 0.911 and Hg 5d 0.027. So the states there are 83% Zr 4d, 2% Hg 5d and 14% in other orbitals. All the states, of both spins, per eV and atom: 0.548 at the Fermi level. Below it they average 1.083 over 0.3 eV and 0.911 over 1.5 eV, and above it 0.853 and 0.555. Averaged over about 0.1 eV, the curve that gives those means has 0.966 at its own Fermi level, so the figures at the Fermi level depend much on how the states are smeared and sampled. Within 1.5 eV of the Fermi level, and averaged over about 0.1 eV, that density is highest (1.11) at −0.20 eV, and stays above half of that from −1.93 to +0.47 eV, which reaches beyond those 1.5 eV. It is lowest (0.38) at +1.40 eV.", "The remaining notes are on the crystal's structure and ground state.", "Learned potentials relaxed some other structures of this formula and put them higher, and DFT didn't calculate them, so one may still be lower.", "The magnetic order is undecided, since the lowest states are too close to rank with confidence.", "In its magnetic order, a distortion strains the crystal by up to 1.3% and shifts atoms by up to 0.02 Å, which is averaged out in the structure that is given."]}, "run_times": {"this_property": ["Our DFT code, r²SCAN single point with density of states, 4 runs (8 atoms, 1,920-point k-mesh for the density of states, spin-polarised): from 43 s (297 k-points) to 74 s (1,105 k-points) on 16 vCPUs (AMD EPYC), summing to 3.9 min."]}}